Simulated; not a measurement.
{"material": "amorphous As₃₁Ge₂₇S₂₇Se₁₅", "family": "infrared chalcogenide glasses", "design": {"base": "Ge", "second": "S", "second_percent": 27, "third": "As", "third_percent": 31, "fourth": "Se", "fourth_percent": 15}, "nominal_atomic_percent": {"As": 31.0, "Ge": 27.0, "S": 27.0, "Se": 15.0}, "method": "One cell of this glass, which learned potentials quenched from the melt and DFT then relaxed. One cell's values scatter about the glass's. The melts were cooled under a load, which was chosen to bring six trial glasses near their measured densities. So fast a quench leaves more disorder than a real glass has, and the composition may really crystallise or unmix. VASP then calculated the cells in r²SCAN+rVV10 at one k-point, without spin. A cell counts as relaxed if no force is over 0.15 eV/Å. A learned potential proposes how the ions follow a strain or a field, and directions in which it slides are pinned. That can leave one cell's modulus a fifth too high. The moduli are Voigt's averages, an upper bound. Neighbours are counted within 0.4 Å of the sum of their covalent radii but not across four-membered rings, and their means are over the atoms. The mean bond length averages each kind of bond's median. The formation energy is from the elements' crystals and molecules, whose runs had their own cutoff and k-meshes, with no correction. The electrons' responses are plain r²SCAN's. The spectrum is of independent electrons on a finer mesh, with the empty bands raised by HSE06's shift. Tauc's line is fitted where α is 100,000 to 400,000 per cm. The index is at 1550 nm, from that spectrum alone. The index leaves out the defects' absorption, below the Tauc gap or under 0.25 eV in r²SCAN. A nearly gapless cell's index can be a fifth from the others'.", "check_against_measurements": {"summary": "Against measurements on chalcogenide films and glasses, this method's mean error, and its root-mean-square error in a change, were: density 3% low and 4% (32 cases, and 1 with no value); Young's modulus 14% low and 20% (32 cases); index 7% high and 11% (18 cases); dielectric constant κ 4% high and 24% (8 cases, and 2 with no value); Tauc gap 22% low and 29% (27 cases). Over amorphous materials of all sorts, they were 1% high and 2% for 50 bond lengths, and 1% high and 13% for 53 coordination numbers. Between like materials the Tauc gap did no better than predicting no change. There were too few cases to judge dielectric constant κ. No formation energy or thermal conductivity was compared.", "properties": {"density": {"bar": "met", "least_change_taken_as_resolved": "10%"}, "Young's modulus": {"bar": "missed, with an error in a change of 20%, against a bar of 13% and 44% for predicting no change", "least_change_taken_as_resolved": "22%"}, "refractive index": {"bar": "missed, with an error in a change of 11%, against a bar of 3.5% and 22% for predicting no change", "least_change_taken_as_resolved": "13%"}, "mean bond length": {"bar": "missed, with an error in a change of 2.7% among films, against a bar of 2% and 22% for predicting no change", "least_change_taken_as_resolved": "4%"}, "mean coordination number": {"bar": "missed, with an error in a change of 13% (15% among films), against a bar of 10% and 69% for predicting no change", "least_change_taken_as_resolved": "17%"}}, "failed": {"Tauc gap, between like materials": "an error in a change of 29%, against a bar of 9% and 24% for predicting no change"}}, "atoms_in_the_cell": {"As": 32, "Ge": 28, "S": 28, "Se": 15}, "density_g_per_cm3": 3.993, "youngs_modulus_gpa": 24.914, "mean_coordination": 2.835, "mean_bond_length_angstrom": 2.379, "formation_energy_ev_per_atom": -0.088, "bulk_modulus_gpa": 18.19, "shear_modulus_gpa": 9.795, "failures": [], "structure_from_the_learned_potential": {"cubic_cell_side_angstrom": 13.908, "positions_angstrom": {"As": [[13.169, 10.46, 11.344], [13.077, 13.46, 4.796], [3.323, 8.023, 8.08], [1.166, 10.317, 12.961], [5.516, 0.709, 5.675], [7.363, 6.69, 8.762], [13.405, 10.748, 2.951], [2.577, 11.224, 11.059], [7.47, 9.388, 10.809], [4.504, 2.615, 2.138], [2.262, 10.038, 8.892], [12.244, 9.161, 1.372], [0.008, 7.353, 1.783], [12.962, 4.145, 1.344], [13.002, 1.776, 2.043], [4.908, 2.311, 13.612], [2.612, 4.014, 4.991], [7.629, 5.127, 10.674], [7.218, 0.013, 1.422], [10.59, 1.278, 1.836], [12.59, 2.025, 4.476], [5.12, 5.195, 10.797], [0.48, 12.293, 10.207], [10.762, 12.744, 4.43], [2.219, 1.798, 2.013], [5.055, 7.412, 9.598], [5.198, 8.817, 11.612], [5.173, 6.621, 12.849], [11.744, 10.454, 4.753], [12.665, 5.738, 3.21], [7.259, 12.171, 8.555], [5.226, 13.753, 13.777]], "Ge": [[7.519, 9.064, 1.053], [3.696, 11.145, 4.135], [5.333, 0.444, 3.018], [0.767, 6.083, 10.567], [6.776, 5.209, 5.905], [1.502, 4.055, 1.392], [5.442, 2.17, 7.856], [3.216, 11.977, 7.608], [7.588, 6.065, 12.994], [0.673, 5.555, 4.741], [7.262, 6.834, 3.572], [4.021, 1.346, 9.793], [6.775, 13.606, 11.922], [11.35, 12.062, 11.874], [10.502, 8.913, 3.127], [0.249, 13.654, 12.257], [9.274, 8.307, 8.381], [11.818, 3.147, 8.342], [2.672, 6.956, 13.831], [12.021, 6.141, 8.174], [13.171, 10.762, 7.085], [5.523, 12.372, 6.765], [0.402, 3.183, 10.832], [11.048, 10.783, 8.642], [7.687, 11.328, 12.321], [8.699, 2.354, 6.825], [0.938, 8.845, 3.539], [7.297, 2.238, 0.161]], "S": [[13.073, 1.821, 9.587], [6.497, 4.741, 3.73], [10.709, 1.525, 7.314], [6.269, 10.637, 0.085], [8.804, 7.924, 13.496], [6.737, 7.441, 5.681], [13.269, 4.886, 11.824], [3.061, 9.347, 2.946], [5.988, 7.779, 2.015], [6.166, 10.311, 9.166], [11.061, 12.963, 2.21], [3.705, 12.81, 2.631], [1.84, 4.368, 9.587], [13.017, 13.091, 7.017], [1.821, 2.032, 4.245], [10.78, 4.771, 9.465], [2.12, 11.601, 5.643], [7.538, 2.036, 8.658], [10.474, 12.607, 9.878], [1.98, 7.578, 11.652], [10.561, 9.035, 10.062], [12.009, 0.144, 12.698], [5.532, 13.391, 10.047], [10.805, 7.476, 6.89], [2.509, 4.686, 13.454], [12.879, 4.518, 6.877], [10.368, 2.137, 3.913], [13.575, 7.395, 9.13]], "Se": [[2.397, 0.207, 8.299], [2.634, 5.517, 3.024], [9.629, 6.691, 3.294], [5.869, 10.808, 5.035], [8.366, 4.385, 0.635], [1.251, 12.461, 0.139], [1.483, 1.767, 12.379], [9.735, 11.392, 13.473], [9.022, 4.61, 6.321], [7.841, 0.926, 5.106], [0.872, 7.748, 5.679], [8.355, 1.458, 12.045], [5.033, 4.504, 7.333], [8.649, 10.307, 2.713], [9.043, 10.438, 7.165]]}}, "structure_relaxed_by_dft": {"cubic_cell_side_angstrom": 13.94, "positions_angstrom": {"As": [[13.214, 10.572, 11.344], [13.09, 13.436, 4.868], [3.292, 8.132, 8.043], [1.155, 10.392, 12.958], [5.216, 0.977, 5.938], [7.332, 6.874, 8.735], [13.515, 10.712, 2.943], [2.539, 11.356, 11.042], [7.449, 9.42, 10.798], [4.745, 2.322, 2.281], [2.134, 10.131, 8.86], [12.341, 9.164, 1.351], [0.042, 7.298, 1.786], [13.164, 3.962, 1.361], [13.089, 1.632, 2.179], [4.896, 2.3, 13.725], [2.596, 3.795, 5.029], [7.586, 5.243, 10.586], [7.416, 0.074, 1.217], [10.664, 1.163, 1.833], [12.485, 1.938, 4.561], [5.074, 5.38, 10.714], [0.437, 12.474, 10.244], [10.779, 12.675, 4.497], [2.451, 1.61, 2.029], [5.007, 7.618, 9.561], [5.163, 8.965, 11.622], [5.166, 6.76, 12.815], [11.818, 10.405, 4.724], [12.783, 5.594, 3.157], [7.146, 12.378, 8.618], [5.341, 13.812, 13.776]], "Ge": [[7.557, 9.11, 0.984], [3.747, 11.15, 4.131], [5.67, 0.072, 3.079], [0.726, 6.13, 10.642], [6.747, 5.204, 5.867], [1.689, 3.878, 1.39], [5.451, 2.223, 8.078], [3.153, 12.074, 7.609], [7.578, 6.141, 12.928], [0.776, 5.493, 4.668], [7.329, 6.834, 3.521], [3.979, 1.333, 9.951], [6.832, 13.694, 11.884], [11.381, 12.097, 11.924], [10.549, 8.918, 3.069], [0.249, 13.738, 12.335], [9.341, 8.378, 8.28], [11.76, 3.153, 8.377], [2.67, 6.981, 13.889], [12.057, 6.146, 8.205], [13.234, 10.767, 7.122], [5.427, 12.599, 6.83], [0.277, 3.228, 10.927], [11.135, 10.8, 8.695], [7.739, 11.395, 12.277], [8.588, 2.388, 6.883], [0.976, 8.779, 3.585], [7.317, 2.286, 0.053]], "S": [[12.96, 1.843, 9.719], [6.603, 4.721, 3.669], [10.649, 1.55, 7.299], [6.326, 10.725, 0.06], [8.835, 7.97, 13.448], [6.733, 7.447, 5.613], [13.249, 4.978, 11.927], [3.159, 9.156, 3.197], [6.051, 7.774, 1.935], [6.239, 10.373, 9.054], [10.976, 12.864, 2.255], [3.945, 12.492, 2.391], [1.767, 4.369, 9.694], [13.014, 13.094, 7.1], [1.695, 1.917, 4.15], [10.781, 4.818, 9.506], [2.155, 11.867, 5.551], [7.579, 2.058, 8.821], [10.537, 12.647, 9.921], [1.947, 7.621, 11.712], [10.534, 9.036, 10.055], [12.031, 0.111, 12.847], [5.467, 13.374, 10.073], [10.912, 7.488, 6.864], [2.637, 4.707, 13.503], [12.919, 4.481, 6.963], [10.284, 1.977, 3.904], [13.593, 7.435, 9.173]], "Se": [[2.367, 0.319, 8.324], [2.788, 5.321, 3.104], [9.708, 6.687, 3.234], [5.877, 10.935, 5.201], [8.374, 4.451, 0.518], [1.341, 12.52, 0.12], [1.383, 1.869, 12.516], [9.771, 11.375, 13.481], [8.964, 4.673, 6.457], [7.485, 1.107, 5.163], [0.749, 7.647, 5.697], [8.276, 1.633, 11.865], [5.018, 4.553, 7.369], [8.65, 10.275, 2.724], [9.203, 10.508, 7.144]]}}, "run_times": ["melt and quench on a learned NEP in LAMMPS, and an anneal on PET-MAD-S 1.6, 6 runs (97 to 103 atoms): 891 to 1,343 s each on 4 vCPUs (AMD EPYC, Intel Xeon).", "r²SCAN+rVV10 relaxation in VASP, 6 runs (97 to 103 atoms): 368 to 1,246 s each on 16 vCPUs (AMD EPYC).", "r²SCAN response to a field in VASP, 4 runs (97 to 103 atoms): 2,167 to 4,250 s each on 16 vCPUs (AMD EPYC).", "r²SCAN+rVV10 force constants in VASP, 4 runs (97 to 103 atoms): 461 to 992 s each on 16 vCPUs (AMD EPYC, Intel Xeon).", "r²SCAN+rVV10 elastic constants in VASP, 6 runs (97 to 103 atoms): 693 to 1,404 s each on 16 vCPUs (AMD EPYC, Intel Xeon).", "HSE06 levels in VASP, 4 runs (97 to 103 atoms): 177 to 228 s each on 16 vCPUs (AMD EPYC).", "r²SCAN optical spectrum in VASP, 4 runs (97 to 103 atoms): 449 to 962 s each on 16 vCPUs (AMD EPYC)."]}